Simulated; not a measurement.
{"subject": "SiGe with Ga on 3.12% of the Si sites (7.3×10²⁰ cm⁻³)", "series": ["Dopants on 3.12% of the Si sites of SiGe (7.3×10²⁰ cm⁻³)", "Ga on Si in SiGe"], "host": {"name": "SiGe", "space_group": "F-43m", "conventional_vectors_ang": {"a": [5.547, 0.0, 0.0], "b": [0.0, 5.547, 0.0], "c": [0.0, 0.0, 5.547]}, "about": "Its lattice was relaxed beforehand in our DFT code, with r²SCAN. It's an ordered model of an alloy whose real crystals are usually disordered.", "conduction_edge_at": "0.83 of the way from Γ to X", "valence_edge_at": "Γ"}, "cell": {"about": "One neutral dopant in a periodic cell with the undoped lattice, so the dopants form an ordered array, all of them substitutional, with no pairs, clusters or compensating defects. It doesn't show whether so much can be dissolved, or how much of it would be active in a real sample. In particular, one neutral dopant can't form a negative DX centre by taking another's electron.", "formula": "Ge32Si31Ga", "nearest_dopants_apart_ang": 11.1, "vectors_ang": [[11.094, 0.0, 0.0], [0.0, 11.094, 0.0], [0.0, 0.0, 11.094]]}, "structure": {"method": "r²SCAN in VASP 6.6.1 (our patched build), on a k-mesh of 3×3×3, through Γ, with our own optimiser. PBEsol first relaxed 6 starts with no symmetry in a cell of 64 atoms: the dopant on its site, with its neighbours moved out or in, with a bond broken in either of two ways, and shaken. r²SCAN then relaxed the lowest few there, each with the symmetry that it nearly had, and the best once more with no symmetry and a bond stretched. A form with less symmetry is taken only if it's lower by about 0.03 eV. In r²SCAN, a dopant whose valence differs from the replaced atom's began with a moment, and unless one is given lost it, or was lower without it. A hybrid's own relaxation, which wasn't run, might trap a carrier that this leaves free.", "site": "Si site, beside 4 Ge", "point_group": "-43m", "keeps_the_site's_symmetry": true, "dopant's_move_ang": 0.0, "bonds_ang": ["Ge 2.416", "Ge 2.416", "Ge 2.416", "Ge 2.416"], "the_replaced_atom's_bonds_ang": ["Ge 2.402", "Ge 2.402", "Ge 2.402", "Ge 2.402"], "atoms_near_the_dopant_ang": ["Ga 0.000 0.000 0.000", "Ge -1.395 -1.395 -1.395", "Ge -1.395 1.395 1.395", "Ge 1.395 -1.395 1.395", "Ge 1.395 1.395 -1.395", "Si -0.016 2.775 2.775", "Si 0.016 2.775 -2.775", "Si 0.016 -2.775 2.775", "Si -0.016 -2.775 -2.775", "Si 2.775 -0.016 2.775", "Si 2.775 0.016 -2.775", "Si 2.775 2.775 -0.016", "Si 2.775 -2.775 0.016", "Si -2.775 0.016 2.775", "Si -2.775 -0.016 -2.775", "Si -2.775 2.775 0.016", "Si -2.775 -2.775 -0.016"]}, "lattice_strain": {"method": "r²SCAN in VASP 6.6.1 (our patched build): the doped cell's stress, less the undoped cell's and corrected for the plane waves' cutoff and the forces left on its atoms, over the host's stiffness. This is the strain that would free the cell, to first order, averaged over the dopant's orientations. It includes the free carriers' own effect. The bands below are at the undoped lattice, and the gap's further change is the undoped host's under this strain, in r²SCAN.", "known_error": "Against measured lattices, for 17 dopants in Si, Ge, diamond, GaAs, GaSb and two oxides, the median error in the strain over the dopants' density was 0.25 Å³, or 9%, with every sign right, which passed our check. In those oxides, Nb's in SrTiO₃ was 1% too large, and Sn's in In₂O₃ 37% too small. It has no layered host.", "mean_linear_strain_percent": 0.065, "linear_strain_over_the_dopants'_density_ang3": 0.89, "gap's_further_change_eV": 0.003}, "bands": {"method": "Each method is a self-consistent run in VASP 6.6.1 (our patched build) on the structure above, with a Gaussian smearing of 0.08 eV and no spin–orbit coupling. Our own script unfolds its orbitals by projecting them on the host's Bloch states. A doped cell's band edge is where most of the weight of the host's edge state has gone, so the dopant's own states may lie in the gap beyond it. Where the dopant splits degenerate states, an edge or valley is the mean of those that fold onto one k-point of the cell. Changes are from the same cell with no dopant, and an edge's own shift is against the mean potential at the cores of the host's atoms beyond the dopant's neighbours. A share on an atom is that of the weight within all the atoms' spheres. Carriers count as free where over half of their orbital (or 35%, if that gives a whole number of them) lies on the host's few states nearest the edge, or nearly all on its nearest dozen, and the edge itself holds some. Two filled orbitals that share one such state evenly count as one. The plane waves reach 430 eV, with the PAW files Ga_d_GW, Ge_GW and Si_GW. The undoped host's Fermi surface for that many carriers comes from fine k-meshes of its primitive cell, in the same method, at 0 K, and gives the rigid bands' values. The unfolded band's shift and slope at 4 pairs of k-points then give the values with the dopant, and those with the same carriers in a uniform background in its place. Those points lie away from the array's Bragg planes, on HSE06's surface for the nearest of 0.5, 1, 2 or 3 carriers in the cell. An ordered array also slows an orbital just by mixing in the host's states that it folds nearby, as a random alloy wouldn't. So the slope is divided by that which the same mixture of up to 14 of the nearest would have in the rigid bands. The Fermi level and the edges keep the array's repulsion between those states, except among nearly level ones, whose mean is taken. The optical mass is ne²/ε₀ωp², with ωp unscreened, so a measured plasma edge lies lower by about √ε∞. It has no enhancement by phonons. None of these functionals has the carriers' dynamical screening, which narrows a real doped crystal's gap, and only the hybrid has part of their exchange. The array folds host states near the valence edge onto each other, and the dopant's self-consistent potential mixes them. The scattering potential is the root-mean-square matrix element between those that first become nearly level, about 0.34 eV from the edge and 0.57 Å⁻¹ apart, times the cell's volume. Where a second band is nearly level at the same wavevector, the mean includes the element with it too, which may be zero by symmetry. In the Born approximation the rate of scattering between them goes as its square. It isn't a mobility, and says nothing of scattering between other states. It's left out where the dopant mixes them strongly with further levels.", "known_error": "The masses missed our check against measured plasma energies: for 10 pairs of host and dopant, HSE06's median error was 32%, and the meta-GGAs' 19 to 34%. In HSE06, Mo in In₂O₃ got no mass, and counts as a miss. P in Ge was within 1%, Sn in In₂O₃ about 10% too light, C in GaAs 45% too heavy, and Nb in SrTiO₃ 65% too light. Two labs' masses for Al in ZnO themselves differ by a factor of 1.8. The rise of the absorption edge, or of the Fermi level over the valence edge, missed our check: for 10 donors in oxides and GaN, HSE06's was always above the measured one, by a median of 0.24 eV, or 82%, and the meta-GGAs' by 0.23 to 0.29 eV. It had the right order in 39 of the 41 pairs of one lab's samples that differ by over 0.05 eV. The gap's narrowing by carriers missed our check: for Si in β-Ga₂O₃ and Zn in GaAs, HSE06 gave only about 12% of that inferred from measurements, and the meta-GGAs about 5%. In our tests on F in ZnO and Al in Si, a cutoff of 620 eV with finer grids moved the meta-GGAs' change of gap, Fermi level and mass by at most 1%. For Al in 54 atoms of Si, a finer k-mesh moved HSE06's by 3%, 1% and under 1%. The array's shape matters. For 147 dopants in two shapes of cell, scaled to one concentration, r²SCAN's change of gap differed by a median of 0.012 eV (28% of it), and for one in ten by over 0.04 eV, or more than its own size. Between two shapes of cell, for 120 donors and acceptors in r²SCAN, the dopant's effect on the Fermi level differed by a median of 0.006 eV (2% of its depth), and for one in ten by over 0.04 eV (9%). Its effect on the mass differed by under 4% of the mass for nine in ten.", "HSE06, a screened hybrid": {"k_mesh": "2×2×2, shifted off Γ", "spin": "It was run without spin.", "outcome": "Each dopant gives 1 free hole to the host's valence band, or 7.3×10²⁰ cm⁻³.", "undoped_gap_eV": 1.091, "gap_change_eV": -0.081, "conduction_edge": {"shift_eV": 0.055, "weight_kept_percent": 99, "on_the_dopant_percent": 1.0}, "valence_edge": {"shift_eV": 0.136, "weight_kept_percent": 96, "on_the_dopant_percent": 3.5}, "next_valleys": [{"band": "conduction", "at": "L", "from_the_edge_when_undoped_eV": 0.427, "change_eV": 0.01}], "free_holes": {"with_the_dopant": {"fermi_level_below_the_valence_edge_eV": 0.287, "fermi_level_below_the_conduction_edge_eV": 1.297, "optical_mass_in_electron_masses": 0.315, "unscreened_plasma_energy_eV": 1.79}, "undoped_in_a_uniform_background": {"gap_change_eV": -0.006, "fermi_level_below_the_valence_edge_eV": 0.295, "optical_mass_in_electron_masses": 0.316, "unscreened_plasma_energy_eV": 1.79}, "undoped_with_rigid_bands": {"fermi_level_below_the_valence_edge_eV": 0.291, "optical_mass_in_electron_masses": 0.318, "unscreened_plasma_energy_eV": 1.78, "states_at_the_fermi_level_per_eV_cm3": 4e+21}}, "band_at_the_fermi_surface": {"slope_over_the_undoped_band's": 1.01, "at_each_pair_of_k_points": [1.01, 1.01, 1.0, 1.0], "with_only_the_seven_nearest_put_down_to_the_array": 0.99, "with_the_array's_own_slowing": 0.97, "weight_kept_percent": 92, "on_the_dopant_percent": 4.3, "mostly_in_its_shell": "p", "on_the_replaced_atom_when_undoped_percent": 1.3}, "scattering_potential_for_holes_eV_ang3": 70.0}, "r²SCAN, a meta-GGA": {"k_mesh": "6×6×6, shifted off Γ", "spin": "It was run without spin.", "outcome": "Each dopant gives 1 free hole to the host's valence band, or 7.3×10²⁰ cm⁻³.", "undoped_gap_eV": 0.774, "gap_change_eV": -0.054, "conduction_edge": {"shift_eV": 0.057, "weight_kept_percent": 99, "on_the_dopant_percent": 0.9}, "valence_edge": {"shift_eV": 0.111, "weight_kept_percent": 96, "on_the_dopant_percent": 3.4}, "next_valleys": [{"band": "conduction", "at": "L", "from_the_edge_when_undoped_eV": 0.421, "change_eV": 0.008}], "free_holes": {"with_the_dopant": {"fermi_level_below_the_valence_edge_eV": 0.287, "fermi_level_below_the_conduction_edge_eV": 1.007, "optical_mass_in_electron_masses": 0.312, "unscreened_plasma_energy_eV": 1.8}, "undoped_in_a_uniform_background": {"gap_change_eV": 0.016, "fermi_level_below_the_valence_edge_eV": 0.295, "optical_mass_in_electron_masses": 0.313, "unscreened_plasma_energy_eV": 1.8}, "undoped_with_rigid_bands": {"fermi_level_below_the_valence_edge_eV": 0.296, "optical_mass_in_electron_masses": 0.312, "unscreened_plasma_energy_eV": 1.8, "states_at_the_fermi_level_per_eV_cm3": 4e+21}, "rigid_bands'_change_with_spin_orbit_coupling": {"fermi_level's_depth_eV": 0.055, "optical_mass_percent": 9}}, "band_at_the_fermi_surface": {"slope_over_the_undoped_band's": 1.0, "at_each_pair_of_k_points": [1.0, 1.0, 1.0, 1.0], "with_only_the_seven_nearest_put_down_to_the_array": 0.99, "with_the_array's_own_slowing": 0.96, "weight_kept_percent": 92, "on_the_dopant_percent": 4.3, "mostly_in_its_shell": "p", "on_the_replaced_atom_when_undoped_percent": 1.3}, "scattering_potential_for_holes_eV_ang3": 66.0}, "TASK, a meta-GGA made for band gaps": {"k_mesh": "6×6×6, shifted off Γ", "spin": "It was run without spin.", "outcome": "Each dopant gives 1 free hole to the host's valence band, or 7.3×10²⁰ cm⁻³.", "undoped_gap_eV": 1.106, "gap_change_eV": -0.058, "conduction_edge": {"shift_eV": 0.063, "weight_kept_percent": 99, "on_the_dopant_percent": 0.9}, "valence_edge": {"shift_eV": 0.121, "weight_kept_percent": 97, "on_the_dopant_percent": 3.3}, "next_valleys": [{"band": "conduction", "at": "L", "from_the_edge_when_undoped_eV": 0.541, "change_eV": 0.006}], "free_holes": {"with_the_dopant": {"fermi_level_below_the_valence_edge_eV": 0.319, "fermi_level_below_the_conduction_edge_eV": 1.367, "optical_mass_in_electron_masses": 0.289, "unscreened_plasma_energy_eV": 1.87}, "undoped_in_a_uniform_background": {"gap_change_eV": 0.018, "fermi_level_below_the_valence_edge_eV": 0.329, "optical_mass_in_electron_masses": 0.289, "unscreened_plasma_energy_eV": 1.87}, "undoped_with_rigid_bands": {"fermi_level_below_the_valence_edge_eV": 0.329, "optical_mass_in_electron_masses": 0.289, "unscreened_plasma_energy_eV": 1.87, "states_at_the_fermi_level_per_eV_cm3": 3.6e+21}}, "band_at_the_fermi_surface": {"slope_over_the_undoped_band's": 1.0, "at_each_pair_of_k_points": [1.0, 1.0, 1.0, 1.0], "with_only_the_seven_nearest_put_down_to_the_array": 0.98, "with_the_array's_own_slowing": 0.96, "weight_kept_percent": 93, "on_the_dopant_percent": 4.1, "mostly_in_its_shell": "p", "on_the_replaced_atom_when_undoped_percent": 1.2}, "scattering_potential_for_holes_eV_ang3": 72.0}, "LAK, a meta-GGA made for gaps and bonding": {"k_mesh": "6×6×6, shifted off Γ", "spin": "It was run without spin.", "outcome": "Each dopant gives 1 free hole to the host's valence band, or 7.3×10²⁰ cm⁻³.", "undoped_gap_eV": 1.112, "gap_change_eV": -0.066, "conduction_edge": {"shift_eV": 0.059, "weight_kept_percent": 99, "on_the_dopant_percent": 0.9}, "valence_edge": {"shift_eV": 0.125, "weight_kept_percent": 95, "on_the_dopant_percent": 3.8}, "next_valleys": [{"band": "conduction", "at": "L", "from_the_edge_when_undoped_eV": 0.451, "change_eV": 0.008}], "free_holes": {"with_the_dopant": {"fermi_level_below_the_valence_edge_eV": 0.278, "fermi_level_below_the_conduction_edge_eV": 1.323, "optical_mass_in_electron_masses": 0.33, "unscreened_plasma_energy_eV": 1.75}, "undoped_in_a_uniform_background": {"gap_change_eV": 0.015, "fermi_level_below_the_valence_edge_eV": 0.289, "optical_mass_in_electron_masses": 0.33, "unscreened_plasma_energy_eV": 1.75}, "undoped_with_rigid_bands": {"fermi_level_below_the_valence_edge_eV": 0.289, "optical_mass_in_electron_masses": 0.329, "unscreened_plasma_energy_eV": 1.75, "states_at_the_fermi_level_per_eV_cm3": 4.1e+21}}, "band_at_the_fermi_surface": {"slope_over_the_undoped_band's": 1.0, "at_each_pair_of_k_points": [1.0, 1.0, 0.99, 0.99], "with_only_the_seven_nearest_put_down_to_the_array": 0.98, "with_the_array's_own_slowing": 0.95, "weight_kept_percent": 90, "on_the_dopant_percent": 4.9, "mostly_in_its_shell": "p", "on_the_replaced_atom_when_undoped_percent": 1.3}, "scattering_potential_for_holes_eV_ang3": 75.0}, "agreement": "The methods agree on the number of free carriers. At the undoped lattice the gap narrows in HSE06, r²SCAN, TASK and LAK. Against the rigid bands', the optical mass changes by no more than 8% in HSE06, r²SCAN, TASK and LAK."}, "run_times": ["PBEsol relaxation of a doped cell in VASP, 6 runs (64 atoms): 180 to 321 s each on 8 vCPUs (AMD EPYC).", "r²SCAN relaxation of a doped cell in VASP (64 atoms): 563 s on 16 vCPUs (AMD EPYC).", "r²SCAN relaxation of a doped cell in VASP (64 atoms): 1,385 s on 32 vCPUs (AMD EPYC).", "r²SCAN bands of the doped cell in VASP (64 atoms): 394 s on 32 vCPUs (Intel Xeon).", "r²SCAN stress of the doped cell in VASP (64 atoms): 1,214 s on 16 vCPUs (AMD EPYC).", "r²SCAN stress of the undoped cell in VASP (64 atoms): 699 s on 16 vCPUs (AMD EPYC).", "r²SCAN bands of the undoped cell in VASP (64 atoms): 343 s on 32 vCPUs (AMD EPYC).", "r²SCAN bands of the undoped cell with carriers in a uniform background in VASP (64 atoms): 272 s on 32 vCPUs (Intel Xeon).", "TASK bands of the doped cell in VASP (64 atoms): 559 s on 32 vCPUs (AMD EPYC).", "TASK bands of the undoped cell in VASP (64 atoms): 274 s on 32 vCPUs (AMD EPYC).", "TASK bands of the undoped cell with carriers in a uniform background in VASP (64 atoms): 270 s on 32 vCPUs (Intel Xeon).", "LAK bands of the doped cell in VASP (64 atoms): 371 s on 32 vCPUs (AMD EPYC).", "LAK bands of the undoped cell in VASP (64 atoms): 386 s on 32 vCPUs (AMD EPYC).", "LAK bands of the undoped cell with carriers in a uniform background in VASP (64 atoms): 483 s on 32 vCPUs (AMD EPYC).", "HSE06 bands of the doped cell in VASP (64 atoms): 1,595 s on 32 vCPUs (AMD EPYC).", "HSE06 bands of the undoped cell in VASP (64 atoms): 1,579 s on 32 vCPUs (AMD EPYC).", "HSE06 bands of the undoped cell with carriers in a uniform background in VASP (64 atoms): 1,096 s on 32 vCPUs (AMD EPYC)."]}